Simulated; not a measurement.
{"formula": "CrCuAl2", "space_group": "P4/mmm", "property": "orbital make-up of the electronic states", "method": {"name": "r²SCAN, with Löwdin's projections of the states", "program": "our DFT code", "known_error": "In our tests on 61 crystals, our DFT code and VASP agreed within 0.05 eV on a centre and 1 point on a share nine times in ten, but another choice of orbitals often changes a share by 10 to 60% of itself, and typically moves a centre by 0.1 eV, or by 0.3 for an early metal's d and 0.7 for a metal's p."}, "notes": ["Our DFT code projects the states on free atoms' orbitals, made orthogonal by Löwdin's method, and our own script averages over energy, so counts and shares are approximate.", "A shell's centre is the mean energy of the middle 80% of its filled states, over all its element's atoms, and its marks are the means around their 10% and 90% points. Its count includes its share of the bonds, so a formally empty shell has one too.", "Energies are from the Fermi level, and states are counted down to −12 eV, or −17 for Cr 3d and Al 3p. A shell may have gaps between its marks, so its centre is a mean and needn't be a level. Weight in a distant band can pull a mark far out, and the centre too.", "Densities of states are of both spins, and are converged to about 5%, except beside narrow peaks and in dips. Those at the Fermi level are averaged over about 0.1 eV, so beside a steep edge they take in its tail.", "The rest of the states lies in shells that aren't named, such as most elements' outer s, or in no orbital, as between the atoms. Most metals' empty p shells aren't projected on, so their neighbours' counts and shares take in part of that weight.", "The remaining notes are on the crystal's structure and ground state.", "r²SCAN puts the magnetic metals Cr, Fe and Co too low in energy beside many of their compounds, so one that has been made can seem unstable, most of all where that element is among its competing phases.", "r²SCAN can give a metal moments that are too large, or that the real one lacks, and can choose the wrong order."], "values": {"filled_shells": {"Cr 3d": {"electrons_per_atom": 5.2, "centre_eV": -2.38, "lower_mark_eV": -4.4, "upper_mark_eV": -0.9}, "Cu 3d": {"electrons_per_atom": 9.7, "centre_eV": -4.31, "lower_mark_eV": -5.5, "upper_mark_eV": -3.2}, "Al 3p": {"electrons_per_atom": 2.4, "centre_eV": -4.22, "lower_mark_eV": -8.2, "upper_mark_eV": -1.1}}, "states_at_the_fermi_level_per_eV_per_atom": 0.27, "mean_states_per_eV_per_atom_in_ranges_from_the_fermi_level": {"−1.5 to 0 eV": 0.38, "−0.3 to 0 eV": 0.34, "0 to 0.3 eV": 0.33, "0 to 1.5 eV": 0.49}, "shares_at_the_fermi_level_percent": {"Cr 3d": 46, "Al 3p": 22, "Cu 3d": 5, "the rest": 27}, "states_at_the_fermi_level_per_eV_per_atom_of_its_element": {"Cr 3d": 0.5, "Cu 3d": 0.053, "Al 3p": 0.12}}, "structure": {"cell": {"a": 2.891, "c": 6.547}, "sites": [["Cr", "1a", 0, 0, 0], ["Cu", "1b", 0, 0, 0.5], ["Al", "2h", 0.5, 0.5, 0.2622]], "relaxed_in": "r²SCAN", "starting_structure": "a calculated one from the Alexandria database"}, "ground_state": {"method": "r²SCAN", "program": "our DFT code", "energy_above_hull_meV_per_atom": 47, "magnetic_order": "antiferromagnetic"}, "notes_on_the_results": {"notes": ["Within 1.5 eV of the Fermi level the density of states, per eV and atom and averaged over about 0.1 eV, is highest (0.70) at +1.40 eV. Within 1.5 eV of the Fermi level it is lowest (0.26) at −0.40 eV."]}, "run_times": {"this_property": ["Our DFT code, r²SCAN single point with density of states (8 atoms, 486 k-points, 2,560-point k-mesh for the density of states, spin-polarised): 17 s on 16 vCPUs (Intel Xeon)."]}}